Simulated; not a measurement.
{"formula": "Si2ON2", "space_group": "Cmc2_1", "property": "core-level shift in X-ray photoemission", "of": {"line": "O 1s", "reference": "IrO₂, in space group 136"}, "method": {"name": "r²SCAN without spin–orbit coupling, with a core electron taken out of one atom in a supercell of 60 atoms, and the valence electrons relaxed (ΔSCF). Our own script subtracts the reference crystal's result", "program": "VASP 6.6.1, with our DFT code and pydefect 0.10.1 for a charged supercell's images", "known_error": "In our tests on 16 lines of oxides with a gap, 11 shifts were 0.4 to 1.5 eV above the measured ones, by 1.1 on average, and the others, which were Ti's and those of the narrow-gap Bi₂O₂Se, were up to 0.8 below them."}, "notes": ["The hole leaves the supercell charged. The screening part includes a correction of +0.72 eV for its periodic images, with the electrons' permittivity of 3.0 to 3.4 that our DFT code gives in r²SCAN.", "Counted from the valence band's top, as the known error's measurements of such crystals are too, a shift tells as much of that top as of the atom's charge. Counted from the Fermi level, as most spectra are, the line would lie higher by up to that top's real distance from the conduction band. The top is r²SCAN's, whose error differs between kinds of state, so a small shift between two crystals with unlike tops may be the functional's.", "A positive shift is a higher binding energy than the reference's. The initial-state part is from the level's depth in the ground state, and the screening part is positive where the hole is screened less well than in the reference. Satellites, vibrations and surfaces are left out.", "The level's depth is from the crystal's own cell, and the screening part from two runs of the supercell with the same settings, with the hole and without. There the hole's atom is a species of its own, and the others may have softer PAW files.", "The reference was calculated at its measured structure.", "The remaining notes are on the crystal's structure and ground state.", "The gap in r²SCAN is typically 20 to 30% too narrow, by our tests."], "values": {"binding_energy_from_the_valence_band_top_eV": 530.22, "binding_energy_shift_eV": 0.22, "initial_state_part_eV": -2.61, "screening_part_eV": 2.82, "counted_from": "the valence band's top", "reference_counted_from": "the Fermi level"}, "structure": {"cell": {"a": 8.885, "b": 5.501, "c": 4.856}, "sites": [["Si", "8b", 0.1768, 0.1506, 0], ["O", "4a", 0, 0.2108, 0.0513], ["N", "8b", 0.2183, 0.1241, 0.6552]], "relaxed_in": "r²SCAN", "starting_structure": "a measured one from the Crystallography Open Database"}, "ground_state": {"method": "r²SCAN", "program": "our DFT code", "energy_above_hull_meV_per_atom": 0, "magnetic_order": "none"}, "run_times": {"this_property": ["Our DFT code, r²SCAN DFPT permittivity and Born charges with their ground state (10 atoms, 72 k-points, further k-points of its own for the field's response): 9 s on 4 vCPUs (AMD EPYC).", "pydefect, image-charge correction: 2 s on 4 vCPUs (AMD EPYC).", "Its runs, timed or not, include those on its reference."]}}